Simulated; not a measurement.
{"formula": "K2Au(HF2)F4", "space_group": "P-1", "property": "electric field gradients and quadrupole couplings", "method": {"name": "r²SCAN", "program": "dft", "known_error": "These runs use's own PAW data, which differ from the ground state's."}, "notes": ["The gradients are for atoms at rest. Vzz is the tensor's principal value of largest size. A coupling is the size of eQVzz/h, for the isotope's tabulated quadrupole moment Q (Stone, IAEA, INDC(NDS)-0833, 2021). A site's number counts its element's sites in the structure's order.", "Spin–orbit coupling is left out, which can move the gradients at and beside Au. In our tests it moved some heavy elements' by next to nothing, and Bi's in Bi₂Se₃ by over half.", "Our tests had no ²H.", "The remaining notes are on the crystal's structure and ground state.", "In our tests on compounds of Rh, Ir, Pd, Pt or Au with oxygen or a halogen, the gap in r²SCAN was typically 30 to 50% narrower than HSE06's, which may itself be too wide.", "With spin–orbit coupling a gap in r²SCAN is usually too narrow, so it needn't be nearer the real one than the gap without."], "values": {"sites": {"K": {"Vzz_1e21_V_per_m2": 1.32, "asymmetry": 0.75, "isotope": "39K", "quadrupole_coupling_size_MHz": 1.92, "highest_NQR_line_MHz": 1.05}, "Au": {"Vzz_1e21_V_per_m2": -22.6, "asymmetry": 0.18, "Vzz_axis": "at 88° to its shortest bond (to F)", "isotope": "197Au", "quadrupole_coupling_size_MHz": 300, "highest_NQR_line_MHz": 151}, "H": {"Vzz_1e21_V_per_m2": 0.67, "asymmetry": 0.08, "isotope": "2H", "quadrupole_coupling_size_MHz": 0.046, "highest_NQR_line_MHz": 0.036}, "F1": {"Vzz_1e21_V_per_m2": 10.4, "asymmetry": 0.04}, "F2": {"Vzz_1e21_V_per_m2": 21.7, "asymmetry": 0.04}, "F3": {"Vzz_1e21_V_per_m2": 22.5, "asymmetry": 0.03}}}, "structure": {"cell": {"a": 4.952, "b": 6.135, "c": 6.497, "alpha": 103.46, "beta": 104.77, "gamma": 109.96}, "sites": [["K", "2i", 0.444, 0.2865, 0.6786], ["Au", "1a", 0, 0, 0], ["H", "1g", 0, 0.5, 0.5], ["F", "2i", 0.1097, 0.41, 0.3943], ["F", "2i", 0.134, 0.9088, 0.262], ["F", "2i", 0.4152, 0.2405, 0.0731]], "relaxed_in": "r²SCAN", "starting_structure": "a calculated one from the Alexandria database"}, "ground_state": {"method": "r²SCAN", "program": "dft", "energy_above_hull_meV_per_atom": 39, "magnetic_order": "none"}, "notes_on_the_results": {"notes": ["By Löwdin's projections in the DFT code, Au's d orbitals hold 8.82 electrons, and dxy + dx²−y² − (dxz + dyz)/2 − dz² is −0.91, with z along the axis of Vzz. These counts move charge from anions to cations, so they compare only between sites with like neighbours, and to about 0.03 electron. A positive imbalance makes Vzz more positive, but uneven p orbitals, which aren't counted, often outweigh it.", "The gradient at Au is less sure than the known error says. Those of linear gold(I) were 11 to 38% too small, and those of square-planar gold(III) up to 1.9 mm/s off, most of all where the measured one is near zero."]}, "run_times": {"this_property": ["r²SCAN single point with electric field gradients (10 atoms, 252 k-points): 28 s on 4 vCPUs (Intel Xeon).", "r²SCAN single point (10 atoms, 252 k-points): 5 s on 16 vCPUs (AMD EPYC).", "Together these used 3.2 vCPU-minutes."]}}